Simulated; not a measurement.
{"formula": "PrNi2P2", "space_group": "I4/mmm", "property": "Bader charges", "method": {"name": "r²SCAN, with Bader's analysis of the density", "program": "our DFT code", "known_error": "In our tests on ten compounds of lanthanides with 4f in the core, our DFT code's charge on the lanthanide was 0.03 to 0.08 e higher than VASP's, and no other element's differed by more."}, "notes": ["A Bader charge is not an oxidation state: in a salt it's usually smaller, and in an alloy it also counts how the atoms share the space.", "Our own script averages the atoms' charges, and gives any maximum of the density on a bond between two like atoms of a non-metal or metalloid to those atoms.", "Electrons between the atoms, as in an electride, count as an atom's unless the density has a maximum there.", "The remaining notes are on the crystal's structure and ground state.", "Pr is calculated as trivalent, with its 4f electrons held in the core, so their moment and levels are left out. Its PAW file is pslibrary's, regenerated with an added f projector that was set by agreement with VASP."], "values": {"mean_charges_e": {"Pr": 1.58, "Ni": 0.0, "P": -0.79}, "mean_basin_volumes_Å3": {"Pr": 18.1, "Ni": 11.6, "P": 16.9}}, "structure": {"cell": {"a": 3.961, "c": 9.574}, "sites": [["Pr", "2a", 0, 0, 0], ["Ni", "4d", 0, 0.5, 0.25], ["P", "4e", 0, 0, 0.3682]], "relaxed_in": "r²SCAN", "starting_structure": "a calculated one from the Materials Project"}, "ground_state": {"method": "r²SCAN", "program": "our DFT code", "energy_above_hull_meV_per_atom": 1, "magnetic_order_without_4f_moments": "none"}, "run_times": {"this_property": ["Our DFT code, r²SCAN single point with Bader charges (5 atoms, 1,200 k-points): 15 s on 4 vCPUs (AMD EPYC)."]}}